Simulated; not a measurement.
{"about": "The threshold displacement energy is the least kinetic energy that one atom of a crystal has to be given for a defect to be left behind. It decides which ions and electrons damage the crystal in plasma etching, ion implantation and electron microscopy, and it depends strongly on the direction of the kick.", "case": "In, bonded to 4 As, in InGaAs2 (CuAu-ordered zinc blende structure), kicked in one direction (about 3° off [1 1 1], 2° from pointing at a bonded neighbour)", "series": ["Displacing In, bonded to 4 As, in InGaAs2 (CuAu-ordered zinc blende structure), as the kick's direction (indexed in pseudo-cubic axes) changes", "Displacing an atom A, bonded to 4 Z, in crystals AXZ2 of the CuAu-ordered zinc blende structure, with the kick's direction fixed (about 3° off [1 1 1], 2° from pointing at a bonded neighbour), as the crystal changes"], "method": "Born–Oppenheimer molecular dynamics in r²SCAN, in VASP (plane waves to 300 eV, the PAW files In_d_GW, Ga, As, one mean-value k-point, no spin, and Gaussian smearing of 0.1 eV), in a cell of 144 atoms at the lattice constants of r²SCAN. One atom of the relaxed crystal is given the kick, and our own velocity Verlet integrator moves the atoms on VASP's forces. Friction on the half of the atoms that lie farthest from the kick stands in for the rest of the crystal. A trajectory ends once every atom is back on a site of its own element, though not necessarily its first one, or once the damage has stopped changing. What is left is then relaxed, and counts as damage if an atom is still out of place and the cell lies over 0.5 eV above the perfect one. The kick is raised in strides of 20%, or more while no atom gets far, and the first stride that leaves damage is halved. Where an atom first went over 1.8 bonds and came back, at under two thirds of the threshold, the kicks 9.5% on either side are tried too. This ordered crystal stands in for the alloy in chips, which is random.", "limits": "The nuclei are classical and start at rest, with no thermal or zero-point motion, which would blur the threshold. The electrons stay in their lowest state without spin, so excited states and doping play no part. The cell as a whole is neutral, though a vacancy and an interstitial in it can take opposite charges. Damage counts as lasting if it's still there at the end, however small the barrier to its healing, so much of it may not survive at room temperature. A stronger kick doesn't always leave more damage, and a narrow window of damage can be missed between the kicks that were tried, or below them.", "tests_of_the_method": "The cell's size, the friction and the rules for ending a trajectory were tested without DFT, on 180 thresholds in eight classical models of Si, diamond, SiC, GaN, CdTe, quartz and MgO, against longer runs in cells of about 4,000 atoms with no friction, and with the damage relaxed in both. Of the thresholds for any damage, 60% were the same and 86% within 20%, but 8% differed by over a factor of 1.5, and those for a vacancy and an interstitial did about as well. In the same models a search in steps of 9.5% found a lower window of damage in a tenth of the cases, a median 30% lower. The PAW files' errors at short range are from two free atoms' energy in r²SCAN, in VASP at 400 eV, less that with all electrons, in PySCF. Of 24 relaxed vacancy–interstitial pairs that were drawn at random (in Al2O3, AlN, GaAs, Ge, MgO, Si3N4, SiC, SiGe, SiO2), and run for 0.5 ps at about 250 K, 24 lasted. ", "lab_check": "In tetrahedral semiconductors this method passed its check against measurements. It sets r²SCAN's least threshold for a vacancy and an interstitial, over 10 to 16 directions, against one study's least threshold for each atom, as measured by irradiation with electrons: Si in Si, 10.4 against 12.9 eV (−19%, Loferski and Rappaport, Phys. Rev. 111, 432 (1958)); Ge in Ge, 9.52 against 14.5 eV (−34%, Loferski and Rappaport, Phys. Rev. 111, 432 (1958)); C in diamond, 31.1 against 35 eV (−11%, Phys. Rev. B 14, 3690 (1976)); C in SiC (3C), 18 against 21 eV (−14%, Limoge, C. R. Physique 9, 370 (2008)); As in GaAs, 10.4 against 10 eV (+4%, Barry et al., IEEE Trans. Nucl. Sci. 37, 1726 (1990)); P in InP, 10.4 against 8 eV (+30%, Massarani and Bourgoin, Phys. Rev. B 34, 2470 (1986)); Ga in GaN, 23.7 against 19 eV (+25%, IEEE Trans. Nucl. Sci. (2002)). The median error is 19%, against a pass mark of 25%. Of the 13 pairs whose measured values differ by a factor of 1.5 or more, 11 are in the right order, against a mark of 80%, and the error in their log ratios is 32% of those ratios' size, against a mark of 50%. Our rule for an empty site was changed after InP's first results had been seen. That is 7 of the 14 atoms that were planned, and the rest were left out for their cost and their little use in chips. Indium in InP wasn't among them, as its two measurements disagree (3 to 4 eV, and 6.7), but our 10.4 eV is at least 55% over both, and with 6.7 the pairs' order would just miss its mark. Our damage may be among any element and has to last only a picosecond or less, whereas a measurement is put down to one element, and sees only defects that last far longer.", "crystal_in_r²SCAN": {"name": "InGaAs2 (CuAu-ordered zinc blende structure)", "axes_in_which_directions_are_indexed_Å": {"a": [4.153, 4.153, 0.0], "b": [-4.153, 4.153, 0.0], "c": [0.0, 0.0, 5.921]}, "volume_per_atom_Å³": 25.53, "masses_Da": {"In": 114.82, "Ga": 69.72, "As": 74.92}, "shortest_distance_between_the_supercell's_images_Å": 17.2, "the_struck_atom's_bonds_Å": {"As": [2.62, 2.62, 2.62, 2.62]}, "the_struck_atom's_Bader_charge": 0.78, "mean_Bader_charges": {"In": 0.78, "Ga": 0.68, "As": -0.73}}, "direction": {"name": "about 3° off [1 1 1], 2° from pointing at a bonded neighbour", "unit_vector": [-0.042, 0.795, 0.605], "atoms_near_its_line": [{"element": "As", "ahead_Å": 2.62, "aside_Å": 0.11}, {"element": "In", "ahead_Å": 3.3, "aside_Å": 2.52}, {"element": "Ga", "ahead_Å": 3.36, "aside_Å": 2.47}, {"element": "Ga", "ahead_Å": 3.53, "aside_Å": 2.22}]}, "threshold_displacement_energy_in_r²SCAN": {"for_any_lasting_damage": {"eV": 10.4, "between_eV": [9.95, 10.9]}, "for_a_vacancy_and_an_interstitial": {"eV": 10.4, "between_eV": [9.95, 10.9]}, "about": "Each is the middle of the two kicks that it lies between. The second needs an empty site: one that is left over when as many sites as possible are each given an atom of their own, within 0.8 of their shortest bond, or 0.65 for an atom of another element that has a nearer site. The second is usually sought up to three times the first, or 153 eV. The first also counts switched bonds and swapped atoms, if they cost over 0.5 eV. Either counts damage among any of the crystal's elements, and not only the struck one."}, "kicks_tried_in_r²SCAN": [{"kick_eV": 6.91, "outcome": "no damage: the crystal healed", "farthest_move_of_the_struck_atom_Å": 1.04, "most_kinetic_energy_of_another_atom_eV": 4.6, "fs": 319, "steps": 61, "drift_in_energy_as_percent_of_the_kick": 0.9}, {"kick_eV": 8.29, "outcome": "no damage: the crystal healed", "farthest_move_of_the_struck_atom_Å": 1.21, "most_kinetic_energy_of_another_atom_eV": 5.7, "fs": 306, "steps": 58, "drift_in_energy_as_percent_of_the_kick": 0.2}, {"kick_eV": 9.95, "outcome": "no damage: the crystal healed", "farthest_move_of_the_struck_atom_Å": 1.68, "most_kinetic_energy_of_another_atom_eV": 7.1, "fs": 751, "steps": 126, "drift_in_energy_as_percent_of_the_kick": 0.6}, {"kick_eV": 10.9, "outcome": "damage (empty sites: 1 As; atoms between sites or sharing one: 1 As and 1 In)", "farthest_move_of_the_struck_atom_Å": 1.67, "most_kinetic_energy_of_another_atom_eV": 7.8, "stored_energy_eV": 5.51, "fs": 857, "steps": 134, "drift_in_energy_as_percent_of_the_kick": -1.8}, {"kick_eV": 11.9, "outcome": "damage (empty sites: 1 As; atoms between sites or sharing one: 1 As and 1 In)", "farthest_move_of_the_struck_atom_Å": 1.72, "most_kinetic_energy_of_another_atom_eV": 8.7, "stored_energy_eV": 5.52, "fs": 828, "steps": 134, "drift_in_energy_as_percent_of_the_kick": -0.5}], "course_of_the_weakest_damaging_kick_in_r²SCAN": {"kick_eV": 10.9, "columns": ["fs", "the struck atom's distance from its site, Å", "its kinetic energy, eV", "the cell's potential energy, eV"], "rows": [[7.85, 0.33, 10.2, 0.68], [10.57, 0.44, 9.5, 1.34], [16.37, 0.66, 6.99, 3.46], [23.47, 0.87, 3.12, 5.28], [34.03, 1.02, 0.41, 3.2], [49.33, 1.08, 0.04, 2.82], [75.88, 1.1, 0.02, 6.28], [114.81, 1.12, 0.03, 8.52], [167.12, 1.32, 0.18, 8.29], [249.62, 1.67, 0.0, 8.86], [377.12, 1.13, 0.09, 7.39], [557.12, 0.5, 0.3, 7.63], [834.62, 0.52, 0.09, 7.17]], "highest_potential_energy": {"eV": 8.86, "as_percent_of_the_kick": 81, "fs": 242.1, "the_struck_atom's_distance_from_its_site_Å": 1.66}, "most_kinetic_energy_of_another_atom": {"element": "As", "eV": 7.82, "fs": 41.8}, "closest_approaches_Å": {"As–As": 2.29, "As–Ga": 2.33, "As–In": 1.92, "Ga–Ga": 3.63, "Ga–In": 2.45, "In–In": 2.76}, "error_of_the_PAW_files_for_two_free_atoms_that_close_as_percent_of_the_kick": {"As–In": -0.1}}, "what_it_leaves_in_r²SCAN": {"kick_eV": 10.9, "the_struck_atom_ends": "on its own site, 0.7 Å from its start", "empty_sites": [{"element": "As", "from_the_struck_atom's_site_Å": 2.62}], "atoms_out_of_place": 2, "those_atoms": [{"atom": "another As (number 2)", "moved_Å": 4.21, "nearest_site": "In", "from_that_site_Å": 1.58, "from_the_nearest_empty_site_or_its_periodic_image_Å": 4.21, "shares_that_site_with_number": 8, "neighbours_Å": [["As", 2.42], ["As", 2.43], ["In", 2.51]]}, {"atom": "another In (number 8)", "moved_Å": 1.03, "nearest_site": "In", "from_that_site_Å": 1.03, "from_the_nearest_empty_site_or_its_periodic_image_Å": 5.73, "shares_that_site_with_number": 2, "neighbours_Å": [["As", 2.49], ["As", 2.51], ["As", 2.54]]}], "atoms_that_took_a_like_atom's_site": 0, "stored_energy_eV": 5.51, "stored_as_percent_of_the_kick": 51}, "energies_by_method": {"about": "Single points in VASP, without spin, on the r²SCAN structures from the kick of 10.9 eV, each less the perfect cell's energy in the same method. They show how far the methods agree on the energies behind the threshold, and aren't thresholds themselves.", "potential_energy_of_its_highest_frame": {"r²SCAN": {"eV": 8.86}, "PBEsol": {"eV": 7.74, "percent_over_r²SCAN": -12.7}, "RPBE": {"eV": 7.94, "percent_over_r²SCAN": -10.4}, "HSE06": {"eV": 9.1, "percent_over_r²SCAN": 2.6}, "with_other_settings": {"r²SCAN on four k-points": {"eV": 8.79, "percent_over_r²SCAN": -0.8}}, "the_methods_agree_on_its_sign": true}, "energy_stored_in_the_relaxed_damage": {"r²SCAN": {"eV": 5.51}, "PBEsol": {"eV": 4.68, "percent_over_r²SCAN": -15.0}, "RPBE": {"eV": 4.62, "percent_over_r²SCAN": -16.2}, "HSE06": {"eV": 5.66, "percent_over_r²SCAN": 2.7}, "with_other_settings": {"r²SCAN on four k-points": {"eV": 5.47, "percent_over_r²SCAN": -0.7}}, "the_methods_agree_on_its_sign": true}, "spin": "In r²SCAN, a start from parallel moments on the atoms around the damage finds no lower state with spin."}, "projectiles_from_r²SCAN's_threshold_for_any_damage": {"about": "The least energy with which each could hand a free atom of this element 10.4 eV, in one head-on collision. These aren't a real ion's thresholds: it loses energy on its way in and pushes on several atoms at once, but in a compound can hand on more by way of another element's atom.", "ions_eV": {"H": 301.0, "He": 79.9, "B": 33.1, "F": 21.3, "Ar": 13.6, "As": 10.9, "Xe": 10.4}, "electron_keV": 393.0}, "repeats": [{"method": "r²SCAN, with the damage watched for three times the usual time", "about": "Its search began at the main one's two deciding kicks, and has the same steps of 9.5%, so a smaller change may not show. Even two runs of one kick with the same settings can end differently, as tiny differences grow, so a change needn't come from what was altered.", "threshold_for_any_lasting_damage_eV": 10.4, "percent_over_the_main_one": 0, "kicks_that_left_no_damage_eV": [9.95], "kicks_that_left_damage_eV": [10.9]}], "structures": {"about": "Lengths are in Å, positions are Cartesian, and atoms are counted from 0.", "primitive_cell": {"symbols": ["In", "Ga", "As", "As"], "cell": [[4.1531, 0.0, 0.0], [0.0, 4.1531, 0.0], [0.0, 0.0, 5.9211]], "positions": [[0.0, 0.0, 0.0], [2.0765, 2.0765, 2.9606], [0.0, 2.0765, 1.5979], [2.0765, 0.0, 4.3232]]}, "struck_atom_of_the_primitive_cell": 0, "supercell_in_primitive_vectors": [[3, 0, 2], [0, 3, 2], [-3, 0, 2]], "struck_atom_of_the_supercell": {"number": 0, "starts_at": [-8.306, 0.0, 11.842]}, "supercell_after_the_kick_of_10.9_eV": {"symbols": ["In", "Ga", "As", "As", "In", "Ga", "As", "As", "In", "Ga", "As", "As", "In", "Ga", "As", "As", "In", "Ga", "As", "As", "In", "Ga", "As", "As", "In", "Ga", "As", "As", "In", "Ga", "As", "As", "In", "Ga", "As", "As", "In", "Ga", "As", "As", "In", "Ga", "As", "As", "In", "Ga", "As", "As", "In", "Ga", "As", "As", "In", "Ga", "As", "As", "In", "Ga", "As", "As", "In", "Ga", "As", "As", "In", "Ga", "As", "As", "In", "Ga", "As", "As", "In", "Ga", "As", "As", "In", "Ga", "As", "As", "In", "Ga", "As", "As", "In", "Ga", "As", "As", "In", "Ga", "As", "As", "In", "Ga", "As", "As", "In", "Ga", "As", "As", "In", "Ga", "As", "As", "In", "Ga", "As", "As", "In", "Ga", "As", "As", "In", "Ga", "As", "As", "In", "Ga", "As", "As", "In", "Ga", "As", "As", "In", "Ga", "As", "As", "In", "Ga", "As", "As", "In", "Ga", "As", "As", "In", "Ga", "As", "As", "In", "Ga", "As", "As"], "cell": [[12.4592, 0.0, 11.8422], [0.0, 12.4592, 11.8422], [-12.4592, 0.0, 11.8422]], "positions": [[-8.66, 0.4, 12.23], [-6.33, 2.28, 14.24], [-8.39, 5.02, 16.45], [-6.29, 0.23, 15.92], [-7.96, 3.73, 12.21], [-6.12, 6.34, 14.63], [-8.25, 6.15, 13.32], [-6.19, 4.18, 15.87], [-8.28, 4.14, 18.79], [-6.11, 6.34, 20.93], [-8.25, 6.49, 19.75], [-6.19, 4.16, 22.14], [-8.3, 8.2, 17.7], [-6.32, 10.49, 20.83], [-8.32, 10.32, 19.34], [-6.17, 8.42, 22.22], [-4.18, 0.01, 5.93], [-2.05, 2.09, 8.83], [-4.17, 2.08, 7.52], [-2.1, 0.02, 10.22], [-4.21, 0.03, 11.78], [-2.06, 2.1, 14.81], [-4.03, 2.13, 13.34], [-2.07, 0.03, 16.17], [-4.25, 0.08, 17.62], [-2.09, 2.08, 20.68], [-4.2, 2.07, 19.34], [-2.15, -0.02, 22.01], [-4.06, 4.18, 11.73], [-2.08, 6.25, 14.82], [-4.04, 6.28, 13.31], [-2.16, 4.18, 16.19], [-4.28, 4.18, 17.78], [-2.06, 6.22, 20.72], [-4.17, 6.26, 19.39], [-2.06, 4.14, 22.06], [-4.1, 8.35, 11.74], [-2.07, 10.37, 14.84], [-4.13, 10.35, 13.45], [-2.08, 8.3, 16.23], [-4.18, 8.36, 17.81], [-2.11, 10.4, 20.7], [-4.23, 10.44, 19.42], [-2.11, 8.33, 22.05], [-4.09, 8.37, 23.77], [-2.08, 10.4, 26.67], [-4.14, 10.46, 25.31], [-2.08, 8.31, 28.0], [-0.09, -0.05, -0.1], [2.15, 1.66, 2.39], [-0.14, 2.01, 1.5], [2.03, -0.02, 4.25], [0.0, -0.02, 5.9], [2.01, 2.0, 9.0], [0.05, 2.07, 7.48], [2.02, -0.07, 10.32], [-0.08, -0.01, 11.89], [2.09, 2.06, 14.81], [0.01, 2.09, 13.46], [2.09, -0.03, 16.16], [0.02, 0.02, 17.76], [2.09, 2.09, 20.78], [0.02, 2.09, 19.37], [2.06, 0.0, 22.09], [0.22, 4.08, 5.75], [2.01, 6.29, 9.02], [0.11, 6.18, 7.42], [2.09, 4.14, 10.28], [0.0, 4.16, 11.86], [2.07, 6.21, 14.81], [-0.01, 6.24, 13.45], [2.06, 4.13, 16.18], [-0.04, 4.16, 17.77], [2.16, 6.13, 20.83], [0.06, 6.18, 19.43], [2.3, 4.05, 22.28], [0.05, 4.1, 23.62], [2.02, 6.21, 26.39], [-0.09, 6.25, 25.14], [2.1, 3.91, 27.43], [-0.07, 8.34, 11.88], [2.08, 10.33, 14.83], [-0.02, 10.41, 13.46], [2.07, 8.26, 16.19], [0.02, 8.26, 17.81], [2.07, 10.38, 20.68], [-0.02, 10.38, 19.35], [2.09, 8.3, 22.05], [-0.02, 8.35, 23.61], [2.09, 10.34, 26.64], [-0.01, 10.36, 25.3], [2.08, 8.22, 27.93], [0.03, 8.3, 29.56], [2.08, 10.39, 32.56], [0.02, 10.38, 31.16], [2.02, 8.37, 34.01], [4.17, 0.02, 5.75], [6.3, 2.02, 9.01], [4.16, 1.78, 7.75], [6.25, -0.06, 10.31], [4.14, -0.04, 11.87], [6.21, 2.08, 14.81], [4.15, 2.07, 13.44], [6.21, 0.0, 16.16], [4.15, -0.02, 17.79], [6.22, 2.06, 20.77], [4.15, 2.06, 19.37], [5.99, 0.1, 22.28], [4.17, 4.17, 11.87], [6.22, 6.25, 14.8], [4.14, 6.27, 13.44], [6.24, 4.17, 16.17], [4.16, 4.13, 17.77], [6.25, 6.22, 20.72], [4.17, 6.21, 19.37], [6.25, 4.15, 22.09], [4.14, 8.38, 11.86], [6.2, 10.46, 14.79], [4.12, 10.48, 13.44], [6.21, 8.35, 16.14], [4.15, 8.3, 17.77], [6.23, 10.4, 20.66], [4.15, 10.44, 19.29], [6.26, 8.33, 22.02], [4.18, 8.26, 23.61], [6.23, 10.39, 26.64], [4.16, 10.32, 25.27], [6.26, 8.31, 27.98], [8.33, -0.03, 11.89], [10.35, 2.06, 14.81], [8.28, 2.07, 13.46], [10.36, -0.01, 16.18], [8.36, 4.15, 11.88], [10.39, 6.23, 14.79], [8.3, 6.24, 13.45], [10.46, 4.15, 16.16], [8.35, 4.15, 17.75], [10.46, 6.22, 20.62], [8.33, 6.23, 19.33], [10.47, 4.17, 22.01], [8.29, 8.31, 17.73], [10.36, 10.4, 20.61], [8.27, 10.44, 19.24], [10.42, 8.32, 21.97]]}}, "run_times": ["r²SCAN relaxation of the crystal's own cell in VASP (4 atoms): 435 s on 16 vCPUs (Intel Xeon).", "r²SCAN relaxation in VASP (144 atoms): 983 s on 32 vCPUs (AMD EPYC).", "a leg of a r²SCAN trajectory in VASP, 25 runs (144 atoms): 593 to 3,897 s each on 32 vCPUs (AMD EPYC, Intel Xeon).", "r²SCAN relaxation after a trajectory, in VASP, 3 runs (144 atoms): 865 to 1,099 s each on 32 vCPUs (AMD EPYC).", "single points in VASP (r²SCAN, PBEsol, RPBE), 3 runs (144 atoms): 404 to 1,204 s each on 32 vCPUs (AMD EPYC, Intel Xeon).", "single point in VASP (r²SCAN), 4 runs (144 atoms): 440 to 1,375 s each on 32 vCPUs (AMD EPYC).", "single points in VASP (r²SCAN, HSE06), 3 runs (144 atoms): 8,226 to 9,423 s each on 32 vCPUs (AMD EPYC).", "r²SCAN single point in VASP, with Bader's charges by critic2 (144 atoms): 457 s on 32 vCPUs (Intel Xeon)."]}